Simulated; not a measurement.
{"formula": "Y2TiGaN", "space_group": "P4/mmm", "property": "orbital make-up of the electronic states", "method": {"name": "r²SCAN, with Löwdin's projections of the states", "program": "our DFT code", "known_error": "In our tests on 61 crystals, our DFT code and VASP agreed within 0.05 eV on a centre and 1 point on a share nine times in ten, but another choice of orbitals often changes a share by 10 to 60% of itself, and typically moves a centre by 0.1 eV, or by 0.3 for an early metal's d and 0.7 for a metal's p."}, "notes": ["Our DFT code projects the states on free atoms' orbitals, made orthogonal by Löwdin's method, and our own script averages over energy, so counts and shares are approximate.", "A shell's centre is the mean energy of the middle 80% of its filled states, over all its element's atoms, and its marks are the means around their 10% and 90% points. Its count includes its share of the bonds, so a formally empty shell has one too.", "What a shell has below the lowest energy that is counted, as in the 2s bands of N, O and F, is left out, so its count can be short.", "Energies are from the Fermi level, and states are counted down to −12 eV, or −17 for Ga 4s. A shell may have gaps between its marks, so its centre is a mean and needn't be a level. Weight in a distant band can pull a mark far out, and the centre too.", "Densities of states are of both spins, and are converged to about 5%, except beside narrow peaks and in dips. Those at the Fermi level are averaged over about 0.1 eV, so beside a steep edge they take in its tail.", "The rest of the states lies in shells that aren't named, such as most elements' outer s, or in no orbital, as between the atoms. Most metals' empty p shells aren't projected on, so their neighbours' counts and shares take in part of that weight.", "The d shell of Y is wide enough to take in part of the neighbours' states, so its weight in the filled states and at the Fermi level can be too high.", "The remaining notes are on the crystal's structure and ground state.", "r²SCAN can give a metal moments that are too large, or that the real one lacks, and can choose the wrong order."], "structure": {"cell": {"a": 4.829, "c": 4.082}, "sites": [["Y", "2e", 0, 0.5, 0.5], ["Ti", "1a", 0, 0, 0], ["Ga", "1c", 0.5, 0.5, 0], ["N", "1b", 0, 0, 0.5]], "relaxed_in": "r²SCAN", "starting_structure": "a calculated one from the Alexandria database"}, "values": {"filled_shells": {"Y 4d": {"electrons_per_atom": 1.9, "centre_eV": -2.31, "lower_mark_eV": -5.6, "upper_mark_eV": -0.4}, "Ti 3d": {"electrons_per_atom": 2.6, "centre_eV": -1.73, "lower_mark_eV": -4.9, "upper_mark_eV": -0.4}, "Ga 4s": {"electrons_per_atom": 1.2, "centre_eV": -6.33, "lower_mark_eV": -7.0, "upper_mark_eV": -4.8}, "Ga 4p": {"electrons_per_atom": 2.5, "centre_eV": -1.76, "lower_mark_eV": -3.2, "upper_mark_eV": -0.8}, "N 2p": {"electrons_per_atom": 4.2, "centre_eV": -4.36, "lower_mark_eV": -5.4, "upper_mark_eV": -3.3}}, "states_at_the_fermi_level_per_eV_per_atom": 0.35, "mean_states_per_eV_per_atom_in_ranges_from_the_fermi_level": {"−1.5 to 0 eV": 0.55, "−0.3 to 0 eV": 0.34, "0 to 0.3 eV": 0.4, "0 to 1.5 eV": 0.58}, "shares_at_the_fermi_level_percent": {"Y 4d": 54, "Ti 3d": 33, "Ga 4p": 7, "N 2p": 1, "the rest": 5}, "states_at_the_fermi_level_per_eV_per_atom_of_its_element": {"Y 4d": 0.47, "Ti 3d": 0.58, "Ga 4s": 0.007, "Ga 4p": 0.11, "N 2p": 0.016}}, "ground_state": {"method": "r²SCAN", "program": "our DFT code", "energy_above_hull_meV_per_atom": 77, "magnetic_order": "ferromagnetic"}, "notes_on_the_results": {"notes": ["Within 1.5 eV of the Fermi level the density of states, per eV and atom and averaged over about 0.1 eV, is highest (1.10) at the upper end of that range. Within 1.5 eV of the Fermi level it is lowest (0.32) at −0.10 eV."]}, "run_times": {"this_property": ["Our DFT code, r²SCAN single point with density of states (5 atoms, 576 k-points, 3,136-point k-mesh for the density of states, spin-polarised): 21 s on 16 vCPUs (AMD EPYC)."]}}